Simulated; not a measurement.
{"formula": "BaSr4Au2O8", "space_group": "I4/mmm", "property": "point defect", "of": {"defect": "K on Ba's site"}, "method": {"name": "r²SCAN supercell at one k-point, searched from several starting structures in PBEsol, relaxed in VASP, given its energies by single points in our DFT code, corrected for its size, and set against HSE06's band edges", "program": "VASP 6.6.1 for the supercells' structures, with our DFT code for their energies, our DFT code for the band edges and the permittivity, and pydefect 0.10.1 for the correction", "known_error": "Twenty-four acceptors' levels were 0.26 eV from measured ones on average, and mostly too deep, and localised holes were up to 0.8 eV too deep; formation energies were 0.5 eV off for Schottky and Frenkel pairs, nearly all in halides, and a like calculation of neutral oxygen vacancies was 0.8 eV off. All those tests but the oxygen vacancies' had VASP's energies for the supercells, and not our DFT code's. The cells weren't relaxed again in our DFT code, which would usually change the energies only slightly."}, "notes": ["Charges from +1 to −1 were calculated, in a supercell of 60 atoms whose images lie 10.7 Å apart. There, at one mean-value k-point, away from Γ, VASP relaxed eight defect structures with PBEsol, and then, with r²SCAN, the best at each charge that the defect held. A relaxation stops, often at its first step in the second functional, once it is predicted to gain under 4 meV more in the first or 8 meV in the second, and that gain is counted. One that runs out of steps may have up to 50 meV left. The size correction (after Kumagai and Oba) uses a static permittivity of 12.4 to 13.4 by axis.", "The remaining notes are on the crystal's structure and ground state.", "In our tests on compounds of Rh, Ir, Pd, Pt or Au with oxygen or a halogen, the gap in r²SCAN was typically 30 to 50% narrower than HSE06's, which may itself be too wide."], "caution": "Some of these results are doubtful; see the notes after them.", "structure": {"cell": {"a": 8.434, "c": 6.584}, "sites": [["Ba", "2a", 0, 0, 0], ["Sr", "8h", 0.2784, 0.2784, 0], ["Au", "4d", 0, 0.5, 0.25], ["O", "16n", 0, 0.2603, 0.2432]], "relaxed_in": "r²SCAN", "starting_structure": "a calculated one, made by putting other elements into a structure from the Materials Project or the Crystallography Open Database and relaxing it with the learned potential PET-OMat"}, "values": {"host_band_gap_eV": 3.02, "stable_charges": [0, -1], "further_charges_may_be_stable": true, "transition_levels": [{"charges": "0/-1", "above_valence_band_eV": 0.59, "below_conduction_band_eV": 2.43, "kind": "hole localised at the defect"}], "formation_energy_with_fermi_level_at_valence_band_top_eV": {"0": 1.14, "-1": 1.73}, "formation_energy_with_fermi_level_in_mid_gap_eV": 0.22, "growth_for_these_energies": {"favours_the_defect": "most", "chemical_potentials_from_elements_at_0_K_eV": {"K": -1.78, "Ba": -4.66}, "in_equilibrium_with": ["elemental Au", "O₂ gas at 1000 K and 1 bar", "solid SrO from the Materials Project", "solid KAuO (structure by analogy)"]}, "unpaired_electrons": {"0": 1, "-1": 0}}, "ground_state": {"method": "r²SCAN", "program": "our DFT code", "energy_above_hull_meV_per_atom": 0, "magnetic_order": "none"}, "notes_on_the_results": {"notes": ["Aligned by the mean electrostatic potential, HSE06's valence-band top lies 0.87 eV below r²SCAN's, and its conduction-band bottom 0.40 eV above r²SCAN's, whose gap is 1.74 eV with the supercell's settings. These values leave out spin–orbit coupling, which narrows the ground state's gap by 0.04 eV. Unless it is said below, a deep level stays put while those edges move, so its depth changes by that edge's shift.", "The formation energies and levels are from single points in our DFT code with r²SCAN, at the same k-point, on the structures that VASP relaxed: the perfect cell's and the defect's at a charge of −1, and also as the trapped hole distorts it. The elements' energies are our DFT code's too, as the chemical potentials are. The structures, the spins, the orbitals that decide which states count and the relaxation that follows a capture are VASP's. So are r²SCAN's own gap and band edges above, and the energy by which the perfect crystal traps a carrier, which therefore compares only roughly with the energies here.", "At the level (0/−1) the hole is localised on and around one O (one with 1 Au, 1 K and 4 Sr neighbours). Its energy is taken from the orbital that it empties, in the distorted cell with that orbital filled, since r²SCAN would spread it out, and moves with the valence-band top from r²SCAN to HSE06. In our tests holes that spread this far over their neighbours came out 0.2 to 0.3 eV too deep in a cell of the usual size. It isn't known whether the defect can turn positive, since no starting structure put a second hole into the first one's distortion.", "At a charge of −1, it has 8 O at 2.74 Å and 4 Sr at 3.18 Å, where Ba had 8 O at 2.72 Å and 4 Sr at 3.32 Å. At a charge of 0 the defect has the localised hole. 30% of its orbital is on one O, with 27% on one Au and 24% on another O nearby. The first O's bond to Au, of 2.01 Å, shortens by 0.08 Å, its 4 bonds to Sr, of 2.52 to 2.78 Å, lengthen by 0.08 Å, and its bond to K, of 2.74 Å, lengthens by 0.06 Å.", "The following capture's numbers are only for information, and aren't settled, since the carrier is loosely trapped, and in GaN such a one's emission came out 0.8 eV too low. At a charge of 0 the defect can capture an electron from the conduction-band bottom, which frees 2.43 eV. The atoms then move, by 2.3 amu^½ Å in mass-weighted distance, and give 0.66 eV to phonons, so the emission peaks at 1.77 eV. Of that relaxation, 0.28 eV is the correction for the cell's size, mostly for the ions' polarisation beyond it. The motion and its forces are only those within the cell. By the forces that set off that motion, the phonons' mean energy is 56 meV, and so the Huang–Rhys factor is 12. That makes the band 0.45 eV wide at half its height in the cold, and 0.51 eV at 300 K. The two states' parabolas cross 1.2 eV up, which is the classical barrier to capture without light. Any error in HSE06's gap passes into these energies.", "By this method a hole also traps itself in the perfect crystal, by perhaps 0.27 eV, so no more than the rest of its depth binds it to the defect.", "O₂ is taken as no richer than at 1000 K and 1 bar, and all else is at 0 K. With the Fermi level less than 1.28 eV below the conduction-band bottom its energy is below zero, so it would form until it had pushed the Fermi level back.", "Only the nearest neighbours are listed, so longer bonds may be left out. HSE06 often makes so wide a gap too narrow, by a few tenths of an eV or, in the widest, by over 2 eV, so levels may lie further from one edge or both than is given, and one just inside the true gap may be missed. The edges' error also passes into the formation energies of charged states, and of those with a shallow or localised carrier."]}, "run_times": {"this_property": ["Our DFT code, r²SCAN single point (15 atoms, 45 k-points): 9 s on 4 vCPUs (Intel Xeon).", "Our DFT code, HSE06 single point with band energies (15 atoms, 45 k-points, bands at 1 k-point): 44 s on 16 vCPUs (AMD EPYC).", "Our DFT code, r²SCAN single point with band energies (15 atoms, 5×5×5 k-mesh, bands at 4 k-points): 12 s on 4 vCPUs (Intel Xeon).", "Our DFT code, r²SCAN DFPT Γ-point phonons, permittivity and Born charges with their ground state (15 atoms, 4×4×4 k-mesh, further k-points of its own for the field's response): 43 s on 16 vCPUs (AMD EPYC).", "pydefect, finite-size charge corrections, 12 runs: 2 to 3 s each on 4 vCPUs, summing to 31 s.", "Our DFT code, r²SCAN single point, 3 runs (60 atoms, 1 k-point): from 24 s (charged cell) to 43 s on 4 vCPUs (Intel Xeon), summing to 92 s.", "Our DFT code, r²SCAN single point with band energies (15 atoms, 5×5×5 k-mesh, bands at 14 k-points): 32 s on 4 vCPUs (Intel Xeon).", "Its runs, timed or not, include those on the perfect crystal, and any on an element, but not those behind its hull of competing phases."]}}